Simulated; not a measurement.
{"formula": "Cs2TlSbF6", "space_group": "R3", "property": "spin–orbit splittings at the band edges", "method": {"name": "r²SCAN with spin–orbit coupling", "program": "dft", "known_error": "In our tests on 11 semiconductors with no atom heavier than tellurium, r²SCAN's split-off energies were typically 5% under the measured ones (in Carrier and Wei, arXiv:cond-mat/0403409), while its gaps are usually too narrow, and its spin splittings have had only one test against measurement (Sakano et al., arXiv:1205.3005)."}, "notes": ["The bands, and so the gap, were made self-consistent with spin–orbit coupling, with no atom moved.", "Coordinates of k are in the reciprocal axes of the conventional cell.", "The remaining notes are on the crystal's structure and ground state.", "Without spin–orbit coupling, the gap in r²SCAN of a halide of Tl or Pb is typically about 10% too narrow.", "With spin–orbit coupling a gap in r²SCAN is usually too narrow, so it needn't be nearer the real one than the gap without."], "structure": {"cell": {"a": 6.992, "c": 15.861}, "sites": [["Cs", "3a", 0, 0, 0], ["Cs", "3a", 0, 0, 0.4967], ["Tl", "3a", 0, 0, 0.2433], ["Sb", "3a", 0, 0, 0.7585], ["F", "9b", 0.1033, 0.3609, 0.8086], ["F", "9b", 0.1542, 0.7346, 0.3439]], "relaxed_in": "r²SCAN", "starting_structure": "a calculated one from the Alexandria database"}, "values": {"r²SCAN_gap_without_the_coupling_eV": 4.24, "r²SCAN_gap_with_the_coupling_eV": 3.82, "valence_top_at": "near k = (0, 0.03, 0.01)", "conduction_bottom_at": "near k = (0.06, 0.06, 0)", "valence_spin_splitting_meV": 10, "valence_spin_splitting_coefficient_α_eV_Å": 0.18, "conduction_spin_splitting_meV": 160, "conduction_spin_splitting_coefficient_α_eV_Å": 0.85}, "ground_state": {"method": "r²SCAN", "program": "dft", "energy_above_hull_meV_per_atom": 55, "magnetic_order": "none"}, "notes_on_the_results": {"notes": ["Without the coupling, neither edge is a threefold level that lies clear of the other bands, so no split-off energy is given.", "Spins at the valence edge: the band's two branches lie 10 meV apart. The edge lies 0.029 Å⁻¹ from Γ, where time reversal makes them meet, and 2.6 meV higher than the band there. Near Γ they part by 2αk, with a linear coefficient α of 0.18 eV Å across [0 0 1] and next to nothing along it. The spins circle round the point at right angles to k, in Rashba's pattern. Their component along any one axis makes up at most 50% of their squared length, with each direction of k weighted by its splitting squared. Rashba's pattern makes up 98% of the spins' squared length, with the same weights.", "Spins at the conduction edge: the band's two branches lie 161 meV apart. The edge lies 0.100 Å⁻¹ from Γ, where time reversal makes them meet, and 45 meV lower than the band there. Near Γ they part by 2αk, with a linear coefficient α of 0.85 eV Å across [0 0 1] and 0.14 along it. The spins mix Rashba's pattern with a radial one. Their component along any one axis makes up at most 50% of their squared length, with each direction of k weighted by its splitting squared. Rashba's pattern makes up 48% of the spins' squared length, with the same weights."]}, "run_times": {"this_property": ["r²SCAN+SOC single point with band energies (10 atoms, 50 k-points, with a search for the band edges over many further k-points): 42 s on 16 vCPUs (Intel Xeon)."]}}